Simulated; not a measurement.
{"formula": "La6PtAs2", "space_group": "P-62m", "property": "electric field gradients and quadrupole couplings", "method": {"name": "r²SCAN+rVV10", "program": "dft", "known_error": "These runs use the DFT code's usual PAW data, as the ground state did."}, "notes": ["The gradients are for atoms at rest. Vzz is the tensor's principal value of largest size. A coupling is the size of eQVzz/h, for the isotope's tabulated quadrupole moment Q (Stone, IAEA, INDC(NDS)-0833, 2021). A site's number counts its element's sites in the structure's order.", "Spin–orbit coupling is left out, which can move the gradients at and beside Pt. In our tests it moved some heavy elements' by next to nothing, and Bi's in Bi₂Se₃ by over half."], "caution": "Some of these results are doubtful; see the notes after them.", "structure": {"cell": {"a": 8.427, "c": 4.138}, "sites": [["La", "3f", 0.4204, 0, 0], ["La", "3g", 0.7452, 0, 0.5], ["Pt", "1a", 0, 0, 0], ["As", "2d", "1/3", "2/3", 0.5]], "relaxed_in": "r²SCAN+rVV10", "starting_structure": "a calculated one from the Alexandria database"}, "values": {"sites": {"La1": {"Vzz_1e21_V_per_m2": 15.3, "asymmetry": 0.43, "isotope": "139La", "quadrupole_coupling_size_MHz": 76.4, "highest_NQR_line_MHz": 16.1}, "La2": {"Vzz_1e21_V_per_m2": 6.08, "asymmetry": 0.85, "isotope": "139La", "quadrupole_coupling_size_MHz": 30.3, "highest_NQR_line_MHz": 5.99}, "Pt": {"Vzz_1e21_V_per_m2": null}, "As": {"Vzz_1e21_V_per_m2": 0.37, "asymmetry": 0.08, "Vzz_axis": "at right angles to c (towards a neighbouring La)", "isotope": "75As", "quadrupole_coupling_size_MHz": 2.79, "highest_NQR_line_MHz": 1.4}}}, "ground_state": {"method": "r²SCAN+rVV10", "program": "dft", "energy_above_hull_meV_per_atom": 68, "magnetic_order": "ferrimagnetic", "kind_of_order_is_decided_in_this_method": false}, "notes_on_the_results": {"notes": ["In 10²¹ V/m², Vzz comes out as +26.9 (asymmetry 0.01) at Pt. That isn't given as a value, since it's what is left of large parts that cancel, on which our codes have disagreed.", "Among the atoms of As, Vzz lies along 2 different directions.", "By Löwdin's projections in the DFT code, As's p orbital along the axis of Vzz holds 1.26 electrons, and the two across it 1.28 each on average. These counts move charge from anions to cations, so they compare only between sites with like neighbours, and to about 0.03 electron. In our tests an imbalance of under 0.2 electron followed the gradient poorly.", "At La1 and La2, a coarser mesh of k-points may change the gradient by up to a quarter, or by 0.04 × 10²¹ V/m² where it is small.", "The gradients are those of the magnetic state, whose order, uneven filling of the orbitals or slight distortion can give a site a gradient or an asymmetry that the structure's symmetry forbids. Where it makes a site's atoms differ, the largest is given. Vzz runs from +5.56 to +6.08 at La2. An NQR line leaves out the hyperfine field of that order, which would split it.", "Where the asymmetry is near 1, Vzz's sign and axis say little.", "The remaining notes are on the crystal's structure and ground state.", "The magnetic order is undecided, since most of the net moment is that of La spins, alone or in chains or layers, on which the other spins' couplings largely cancel, and no order was obtained that differs only in that these alternate. DFT often gives a metal weak moments that the real one lacks, so this one's may not be real.", "In its magnetic order, a distortion shifts atoms by up to 0.02 Å, which is averaged out in the structure that is given."]}, "run_times": {"this_property": ["r²SCAN+rVV10 single point with electric field gradients (9 atoms, 1,560 k-points, spin-polarised): 7.0 min on 16 vCPUs (Intel Xeon).", "r²SCAN+rVV10 single point with electric field gradients on a coarser k-mesh as a check (9 atoms, 792 k-points, spin-polarised): 3.5 min on 16 vCPUs (Intel Xeon).", "r²SCAN+rVV10 single point, 2 runs (9 atoms, 432 k-points, spin-polarised): 2.4 to 5.7 min each on 16 vCPUs (Intel Xeon).", "Together these used 5.0 vCPU-hours."]}}